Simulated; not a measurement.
{"formula": "MgFe(CO3)2", "space_group": "P-1", "property": "shifts of the vibrations at Γ with pressure", "method": {"name": "harmonic modes at Γ, from force constants by displacements in r²SCAN+U, in cells with 2% less and more volume, with the shape and atoms relaxed, in the same magnetic order", "program": "The DFT code, with our own scripts for the modes and their slopes", "known_error": "We haven't tested a magnet's slopes against measurement, but in 14 insulators without moments, half of 62 measured slopes, all under 10 cm⁻¹ per GPa, were met within 0.4."}, "notes": ["A Grüneisen parameter is −d ln ν/d ln V, and a slope is that times the frequency over the bulk modulus, both at zero pressure and 0 K.", "Polar modes are taken at their transverse frequencies.", "In our tests, two codes' Grüneisen parameters differed by up to 0.15 for lines above 170 cm⁻¹, and mostly by up to 0.4 for those from 90 to 150, and none under 90 was compared.", "The remaining notes are on the crystal's structure and ground state.", "The crystal's structure is within 0.1 Å of space group R-3.", "In our tests on oxides, the gap in r²SCAN with a U missed measured ones by 0.5 eV on average, and was about as often too wide as too narrow.", "r²SCAN+U can choose the wrong magnetic order, or give one to a crystal that really has none.", "With a U, an order of the d orbitals can distort a crystal far more than it really does."], "caution": "The crystal's structure or ground state is in some doubt; see the notes after the results.", "values": {"highest_mode_slope_cm-1_per_GPa": 4.4, "highest_mode_gruneisen_parameter": 0.35, "least_gruneisen_parameter_of_modes_from_50_cm-1": -0.04, "modes": [{"frequency_cm-1": 184, "symmetry": "Ag", "allowed_in": "Raman", "gruneisen_parameter": 2.88, "slope_cm-1_per_GPa": 4.6, "kinetic_energy_and_motion": "O 83%, C 17%; shifts CO₃ groups"}, {"frequency_cm-1": 192, "symmetry": "Au", "allowed_in": "infrared", "gruneisen_parameter": 0.09, "slope_cm-1_per_GPa": 0.1, "kinetic_energy_and_motion": "O 56%, Fe 37%"}, {"frequency_cm-1": 199, "symmetry": "Au", "allowed_in": "infrared", "gruneisen_parameter": 0.55, "slope_cm-1_per_GPa": 0.9, "kinetic_energy_and_motion": "O 50%, Fe 44%"}, {"frequency_cm-1": 205, "symmetry": "Au", "allowed_in": "infrared", "gruneisen_parameter": 0.62, "slope_cm-1_per_GPa": 1.1, "kinetic_energy_and_motion": "O 53%, Fe 41%"}, {"frequency_cm-1": 212, "symmetry": "Ag", "allowed_in": "Raman", "gruneisen_parameter": 1.95, "slope_cm-1_per_GPa": 3.6, "kinetic_energy_and_motion": "O 83%, C 17%; shifts CO₃ groups"}, {"frequency_cm-1": 250, "symmetry": "Au", "allowed_in": "infrared", "gruneisen_parameter": 2.09, "slope_cm-1_per_GPa": 4.5, "kinetic_energy_and_motion": "O 44%, Fe 30%, Mg 25%; stretches Fe–O"}, {"frequency_cm-1": 260, "symmetry": "Au", "allowed_in": "infrared", "gruneisen_parameter": 1.62, "slope_cm-1_per_GPa": 3.6, "kinetic_energy_and_motion": "O 48%, Mg 26%, Fe 25%"}, {"frequency_cm-1": 295, "symmetry": "Ag", "allowed_in": "Raman", "gruneisen_parameter": 1.37, "slope_cm-1_per_GPa": 3.5, "kinetic_energy_and_motion": "O 91%"}, {"frequency_cm-1": 296, "symmetry": "Ag", "allowed_in": "Raman", "gruneisen_parameter": 1.66, "slope_cm-1_per_GPa": 4.2, "kinetic_energy_and_motion": "O 98%; turns CO₃ groups"}, {"frequency_cm-1": 315, "symmetry": "Au", "allowed_in": "infrared", "gruneisen_parameter": 1.22, "slope_cm-1_per_GPa": 3.3, "kinetic_energy_and_motion": "Mg 37%, Fe 32%, O 31%; stretches Fe–O"}, {"frequency_cm-1": 324, "symmetry": "Ag", "allowed_in": "Raman", "gruneisen_parameter": 1.79, "slope_cm-1_per_GPa": 5.0, "kinetic_energy_and_motion": "O 99%; turns CO₃ groups"}, {"frequency_cm-1": 352, "symmetry": "Au", "allowed_in": "infrared", "gruneisen_parameter": 2.74, "slope_cm-1_per_GPa": 8.3, "kinetic_energy_and_motion": "Mg 59%, O 35%; stretches Mg–O"}, {"frequency_cm-1": 360, "symmetry": "Au", "allowed_in": "infrared", "gruneisen_parameter": 2.39, "slope_cm-1_per_GPa": 7.4, "kinetic_energy_and_motion": "Mg 56%, O 37%; stretches Mg–O"}, {"frequency_cm-1": 378, "symmetry": "Au", "allowed_in": "infrared", "gruneisen_parameter": 2.46, "slope_cm-1_per_GPa": 8.0, "kinetic_energy_and_motion": "Mg 51%, O 44%; stretches Mg–O"}, {"frequency_cm-1": 384, "symmetry": "Ag", "allowed_in": "Raman", "gruneisen_parameter": 1.82, "slope_cm-1_per_GPa": 6.0, "kinetic_energy_and_motion": "O 85%, C 15%; stretches Fe–O and Mg–O"}, {"frequency_cm-1": 715, "symmetry": "Ag", "allowed_in": "Raman", "gruneisen_parameter": 0.27, "slope_cm-1_per_GPa": 1.7, "kinetic_energy_and_motion": "O 93%; bends CO₃ groups"}, {"frequency_cm-1": 729, "symmetry": "Ag", "allowed_in": "Raman", "gruneisen_parameter": 0.37, "slope_cm-1_per_GPa": 2.3, "kinetic_energy_and_motion": "O 93%; bends CO₃ groups"}, {"frequency_cm-1": 737, "symmetry": "Au", "allowed_in": "infrared", "gruneisen_parameter": 0.38, "slope_cm-1_per_GPa": 2.4, "kinetic_energy_and_motion": "O 92%; bends CO₃ groups"}, {"frequency_cm-1": 740, "symmetry": "Au", "allowed_in": "infrared", "gruneisen_parameter": 0.4, "slope_cm-1_per_GPa": 2.6, "kinetic_energy_and_motion": "O 92%; bends CO₃ groups"}, {"frequency_cm-1": 856, "symmetry": "Au", "allowed_in": "infrared", "gruneisen_parameter": -0.04, "slope_cm-1_per_GPa": -0.3, "kinetic_energy_and_motion": "C 78%, O 22%; bends CO₃ groups"}, {"frequency_cm-1": 863, "symmetry": "Ag", "allowed_in": "Raman", "gruneisen_parameter": -0.03, "slope_cm-1_per_GPa": -0.2, "kinetic_energy_and_motion": "C 75%, O 25%; bends CO₃ groups"}, {"frequency_cm-1": 1099, "symmetry": "Ag", "allowed_in": "Raman", "gruneisen_parameter": 0.32, "slope_cm-1_per_GPa": 3.0, "kinetic_energy_and_motion": "O 100%; stretches C–O symmetrically"}, {"frequency_cm-1": 1100, "symmetry": "Au", "allowed_in": "infrared", "gruneisen_parameter": 0.34, "slope_cm-1_per_GPa": 3.2, "kinetic_energy_and_motion": "O 100%; stretches C–O symmetrically"}, {"frequency_cm-1": 1397, "symmetry": "Ag", "allowed_in": "Raman", "gruneisen_parameter": 0.31, "slope_cm-1_per_GPa": 3.7, "kinetic_energy_and_motion": "C 76%, O 24%; stretches C–O antisymmetrically"}, {"frequency_cm-1": 1415, "symmetry": "Au", "allowed_in": "infrared", "gruneisen_parameter": 0.39, "slope_cm-1_per_GPa": 4.7, "kinetic_energy_and_motion": "C 74%, O 26%; stretches C–O antisymmetrically"}, {"frequency_cm-1": 1431, "symmetry": "Au", "allowed_in": "infrared", "gruneisen_parameter": 0.32, "slope_cm-1_per_GPa": 4.0, "kinetic_energy_and_motion": "C 73%, O 26%; stretches C–O antisymmetrically"}, {"frequency_cm-1": 1445, "symmetry": "Ag", "allowed_in": "Raman", "gruneisen_parameter": 0.35, "slope_cm-1_per_GPa": 4.4, "kinetic_energy_and_motion": "C 75%, O 25%; stretches C–O antisymmetrically"}], "bulk_modulus_GPa": 116, "percent_change_of_axes_for_1_percent_of_volume": {"a": 0.21, "b": 0.25, "c": 0.46}}, "structure": {"cell": {"a": 4.648, "b": 4.678, "c": 5.712, "alpha": 90.54, "beta": 113.68, "gamma": 119.73}, "sites": [["Mg", "1a", 0, 0, 0], ["Fe", "1g", 0, 0.5, 0.5], ["C", "2i", 0.496, 0.7484, 0.2454], ["O", "2i", 0.2249, 0.2449, 0.7552], ["O", "2i", 0.2246, 0.4709, 0.2464], ["O", "2i", 0.4863, 0.0179, 0.2447]], "relaxed_in": "r²SCAN+U (U = 2.5 eV on Fe)", "starting_structure": "a calculated one from the Materials Project"}, "ground_state": {"method": "r²SCAN+U", "program": "dft", "energy_above_hull_meV_per_atom": 0, "magnetic_order": "antiferromagnetic", "kind_of_order_is_decided_in_this_method": false}, "notes_on_the_results": {"notes": ["A separate calculation of its harmonic spectrum, by frozen waves, found no imaginary mode at its own wavevectors.", "The remaining notes are on the crystal's structure and ground state.", "The crystal's relaxation began in space group R-3 with 10 atoms in the primitive cell, and didn't keep that symmetry.", "The magnetic order is undecided, since the lowest states are too close to rank with confidence.", "The gap depends on the order: in r²SCAN+U and on the same k-points, another state, with a net moment of 4.0 μB per formula unit, has a gap that is 0.20 eV narrower."]}, "run_times": {"this_property": ["r²SCAN+U relaxation in a fixed cell, 9 runs (20 atoms, 216 k-points, spin-polarised): from 36 s (2 steps) to 2.5 min (5 steps) on 16 vCPUs (AMD EPYC), summing to 11 min.", "r²SCAN+U finite-difference Γ-point phonons with their ground state, 3 runs (20 atoms, 60 k-points, spin-polarised): 4.4 to 13 min each on 16 vCPUs, summing to 24 min.", "Together these used 9.4 vCPU-hours."]}}